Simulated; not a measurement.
{"formula": "Mg7FeSi4O16", "space_group": "P-1", "property": "magnetic ground state among collinear orders", "method": {"name": "r²SCAN+U (U = 2.5 eV on Fe)", "program": "dft", "known_error": "On oxides and halides with a U in our tests, it told rightly whether a magnet has a net moment or is an antiferromagnet in 158 of 184, missed measured ordered moments by 0.3 μB on average, and gave an order to 10 of 11 that really have none. Its competing phases and elements may have used one too. Put on one zero, their energies agreed within 0.13 meV per atom in nine of ten, but about one magnetic run in fifty ended in another state."}, "notes": ["The moments are spins alone, and a site's is that within a sphere whose radius is about 0.4 of its atom's shortest bond.", "A label such as O1 counts that element's sites, in the structure's order.", "In our tests on oxides, the gap in r²SCAN with a U missed measured ones by 0.5 eV on average, and was about as often too wide as too narrow."], "caution": "Some of these results are doubtful; see the notes after them.", "structure": {"cell": {"a": 4.771, "b": 5.98, "c": 10.219, "alpha": 89.87, "beta": 89.87, "gamma": 89.7}, "sites": [["Mg", "1a", 0, 0, 0], ["Mg", "1c", 0, 0.5, 0], ["Mg", "1f", 0.5, 0, 0.5], ["Mg", "2i", 0.0095, 0.7494, 0.2757], ["Mg", "2i", 0.493, 0.7506, 0.7784], ["Fe", "1h", 0.5, 0.5, 0.5], ["Si", "2i", 0.0721, 0.2463, 0.4035], ["Si", "2i", 0.4261, 0.2499, 0.9064], ["O", "2i", 0.2107, 0.2469, 0.5519], ["O", "2i", 0.2146, 0.4621, 0.3315], ["O", "2i", 0.2255, 0.029, 0.3367], ["O", "2i", 0.2348, 0.7502, 0.0909], ["O", "2i", 0.2676, 0.7542, 0.5954], ["O", "2i", 0.277, 0.0338, 0.8372], ["O", "2i", 0.2773, 0.249, 0.0531], ["O", "2i", 0.2779, 0.4679, 0.8376]], "relaxed_in": "r²SCAN+U (U = 2.5 eV on Fe)", "starting_structure": "a calculated one from the Materials Project"}, "values": {"magnetic_order": "ferromagnetic", "kind_of_order_is_decided_in_this_method": false, "net_moment_μB_per_formula_unit": 4.0, "magnetisation_T": 0.16, "site_moments_μB": {"Fe": 3.48, "O1": 0.03, "O5": 0.03}, "list_of_orders": [{"order": "spins opposed in all of the Fe–Fe pairs at 4.77 Å, all at 5.98 Å and none at 10.22 Å", "energy_meV_per_magnetic_atom": -0.6}, {"order": "spins opposed in all of the Fe–Fe pairs at 4.77 Å, all at 5.98 Å and all at 10.22 Å", "energy_meV_per_magnetic_atom": -0.6}, {"order": "spins opposed in none of the Fe–Fe pairs at 4.77 Å, all at 5.98 Å and none at 10.22 Å", "energy_meV_per_magnetic_atom": -0.3}, {"order": "spins opposed in none of the Fe–Fe pairs at 4.77 Å, all at 5.98 Å and all at 10.22 Å", "energy_meV_per_magnetic_atom": -0.3}, {"order": "parallel spins", "energy_meV_per_magnetic_atom": 0}]}, "ground_state": {"method": "r²SCAN+U", "program": "dft", "energy_above_hull_meV_per_atom": 1}, "notes_on_the_results": {"notes": ["By their coarse meshes of k-points, the list's energies can be several meV off.", "The lowest orders that were compared lie within 1 meV per magnetic atom of each other, so in this method the crystal would order only below about 10 K, if at all, unless other pairs of spins couple more strongly.", "The magnetic order is undecided, since the lowest states are too close to rank with confidence. One of them has opposed spins and no net moment, and the values are for another.", "No state is clearly lower than this one, of those found from nine collinear starts. The list's distances and energies, per Fe, are from rougher runs with fewer k-points, on the structure relaxed from parallel spins. With the full k-points, and relaxed only where that promised a gain, the best other state lies 0.6 meV per Fe lower. That is so slight that parallel spins are shown by convention. The gap depends on the order: in r²SCAN+U and on the same k-points, another state, with opposed spins and no net moment, has a gap that is 0.10 eV wider. The list leaves out further states, from −0.3 up.", "The electrons with a U may settle in several states, and this is the lowest that a search found in this cell."]}}